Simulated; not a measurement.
{"formula": "ZnV2O6", "space_group": "C2/m", "property": "lattice thermal conductivity", "of": {"temperature_K": 600}, "method": {"name": "the phonons' Boltzmann equation with three-phonon, four-phonon and isotope scattering, and wave-like tunnelling between branches, on forces from r²SCAN", "program": "The DFT code, phono3py 4.13 and FourPhonon 1.3, with our own scripts for the force constants", "known_error": "In our tests near 300 K, some in PBEsol, crystals that were too anharmonic for this method or had imaginary modes came out at 0.3 to 4 times the measured value."}, "notes": ["An element's sites are numbered in the order in which the structure lists them.", "Wavevectors q are in the reciprocal axes of the conventional cell.", "The remaining notes are on the crystal's structure and ground state.", "A measured crystal that otherwise matches it is reported with a distortion to a lower symmetry, which the calculated one lacks.", "In our tests on thirteen oxides of pentavalent V, the gap in r²SCAN was from 13% narrower than the measured one to 30% wider, and more often wider."], "caution": "Some of these results are doubtful; see the notes after them.", "values": {"conductivity_W_per_m_K": null}, "structure": {"cell": {"a": 9.264, "b": 3.478, "c": 6.633, "beta": 110.33}, "sites": [["Zn", "2a", 0, 0, 0], ["V", "4i", 0.1959, 0, 0.6607], ["O", "4i", 0.0379, 0, 0.7276], ["O", "4i", 0.3058, 0, 0.4324], ["O", "4i", 0.3458, 0, 0.8887]], "relaxed_in": "r²SCAN", "starting_structure": "a calculated one from the Alexandria database"}, "ground_state": {"method": "r²SCAN", "program": "dft", "energy_above_hull_meV_per_atom": 5, "magnetic_order": "none"}, "notes_on_the_results": {"notes": ["The conductivity isn't settled, since at 600 K the calculated widths of its phonons are on average 19.0% of their frequencies, counting none as over 100%, and we trust this perturbation theory only up to 8%. Without four-phonon scattering, whose calculated rates are unsure once they are so high, the mean width would be 11.1%. The fitted force constants give no imaginary phonon.", "The solution itself came to 1.86 W/(m K), as a mean over directions. That and the figures below may be far off, and count as no values. In our tests, crystals that were too anharmonic mostly came out at 0.4 to 0.9 times their measured conductivities, but CuI at 4 times. The force constants were fitted to the forces in 158 randomly displaced supercells, with Born charges found by perturbation theory with r²SCAN.", "By direction, the solution came to 1.48 W/(m K) along a, 2.75 along b and 1.47 along c, and its principal values are 1.26, 1.59 and 2.75. The lowest lies 34° from the normal to a and b.", "The heat capacity is 3.37 MJ/(m³ K). In displacements as large as classical thermal motion's, the cubic forces are 21% of the harmonic ones. The strongest bonds set that figure, which says little of a loosely held atom. Over all the modes, most of which carry little heat, the phonons' widths are on average 19.0% of their frequencies, and would be 11.1% without four-phonon scattering. Four-phonon collisions make 23% of the scattering of those that carry the heat.", "Half of the heat is carried by phonons below 402 cm⁻¹, and nine tenths below 804, in a spectrum that reaches 983. Half is carried by free paths of over 0.82 nm, in modes that hold 4.7% of the heat capacity. Half is carried by phonons that are faster than 3.2 km/s, and half by those that live longer than 0.19 ps. These medians follow whichever modes still carry the heat, so more scattering can raise them. Those figures are of the mean over directions. In the worst one, half of the heat is carried by modes that hold 1.8% of the heat capacity, and the carriers' velocities have a median component that way of 1.9 km/s, and their lifetimes a median of 0.20 ps. In the best, those are 4.2%, 3.3 km/s and 0.17 ps.", "By frequency, in steps of 100 cm⁻¹ from zero, the shares of the heat are 25, 9, 6, 10, 13, 7, 12, 8 and 6%, with 4% above 900. By branch, counted from the lowest at each wavevector, the first 6 carry 10, 8, 7, 3, 1 and 1%, and the other 21 together 69%.", "These are the 8 modes with the largest shares of the heat on this mesh of 1,050 wavevectors, each with its number of equivalent wavevectors, its frequency, speed and lifetime, and their joint share: branch 3 at q = (0, 0, 1/7), ×2, 41 cm⁻¹, 6.0 km/s, 2.9 ps, 1.5%; branch 22 at q = (0, 1/15, 1/7), ×4, 670 cm⁻¹, 23 km/s, 0.19 ps, 1.3%; branch 1 at q = (1/5, 0, −1/7), ×2, 30 cm⁻¹, 3.5 km/s, 7.0 ps, 1.3%; branch 2 at q = (0, 1/15, 0), ×2, 23 cm⁻¹, 3.6 km/s, 8.1 ps, 1.3%; branch 3 at q = (1/5, 0, −1/7), ×2, 56 cm⁻¹, 6.3 km/s, 2.1 ps, 1.3%; branch 22 at q = (1/5, 1/15, 0), ×4, 640 cm⁻¹, 24 km/s, 0.15 ps, 1.2%; branch 1 at q = (1/5, 0, 0), ×2, 15 cm⁻¹, 3.0 km/s, 9.5 ps, 1.2%; branch 2 at q = (1/5, 1/15, 0), ×4, 32 cm⁻¹, 3.0 km/s, 5.0 ps, 1.1%. The modes nearest Γ also stand for the longer waves that the mesh misses, so their shares, and those of the lowest frequencies, depend on the mesh. The four-phonon rates are sampled at random, so the lifetime and share of a mode that is scattered mostly that way can be far off.", "It would be 25% higher without four-phonon scattering, the same with one isotope of each element, and 2% lower by relaxation times, which treat every collision as resisting the flow. Tunnelling between modes gives 44% of it, or 0.82 W/(m K), which is left out of the shares of the heat above. Our own correction for the longest sound waves, which phono3py's mesh samples poorly, gives 3% of the conductivity. In grains of 100 nm, whose walls scatter every phonon, it is 1.83 W/(m K), or 98% as much. That includes 0.82 W/(m K) of tunnelling, which was calculated again with the walls' scattering added to the modes' widths. Of the heat in those grains, tunnelling aside, half is carried below 412 cm⁻¹ and nine tenths below 816, and the lowest three branches carry 23%. With tunnelling, the conductivity within such a grain is 1.44 W/(m K) along a, 2.71 along b and 1.44 along c. Tunnelling isn't calculated again for the mean values without four-phonon scattering and with one isotope of each element, but is held at 0.82 W/(m K).", "By the fitted force constants, the lowest optical mode at Γ is 73 cm⁻¹, moving the atoms mostly along b, with 75% of its kinetic energy on Zn, 15% on V and 10% on O; and the lowest mode of the waves that double the cell, at q = (0, 0, 1/2), is 29 cm⁻¹, with 37% of its kinetic energy on V, 33% on O (15% on O1 and 14% on O3) and 30% on Zn. Under 40 cm⁻¹ the fit can be off by tens of cm⁻¹, and can hide a weak instability. A mode can be low because its atoms are heavy, so these shares needn't show which atom is held most loosely.", "At 600 K its phonons are strongly damped. Heat then also shifts their frequencies, which is left out, and can change the value by a third or more.", "A separate calculation of its harmonic spectrum, by frozen waves, found no imaginary mode at its own wavevectors."]}, "run_times": {"this_property": ["Drawing of randomly displaced supercells: 1 s on 4 vCPUs (AMD EPYC).", "r²SCAN single point, 162 runs: from 8 s (27 atoms, 2×2×2 k-mesh) to 27 s (45 atoms, 12 k-points) on 4 vCPUs (AMD EPYC), summing to 41 min.", "r²SCAN DFPT permittivity and Born charges with their ground state (9 atoms, 144 k-points, further k-points of its own for the field's response): 10 s on 16 vCPUs (AMD EPYC).", "phono3py and FourPhonon, phonon Boltzmann transport with three-phonon scattering and randomly sampled four-phonon processes, after a fit of force constants to given forces (9 atoms, 1,050 three-phonon q-points): 7.0 min on 16 vCPUs (AMD EPYC).", "Together these used 4.6 vCPU-hours."]}}